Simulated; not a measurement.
{"formula": "Ba2Au4Ge3Bi", "space_group": "P-4m2", "property": "electric field gradients and quadrupole couplings", "method": {"name": "r²SCAN", "program": "dft", "known_error": "These runs use's own PAW data, which differ from the ground state's."}, "notes": ["Spin–orbit coupling is left out, which can move the gradients at and beside Au and Bi. In our tests it moved some heavy elements' by next to nothing, and Bi's in Bi₂Se₃ by over half."], "caution": "Some of these results are doubtful; see the notes after them.", "structure": {"cell": {"a": 4.692, "c": 11.056}, "sites": [["Ba", "2g", 0, 0.5, 0.2369], ["Au", "1a", 0, 0, 0], ["Au", "1b", 0.5, 0.5, 0], ["Au", "2g", 0, 0.5, 0.6512], ["Ge", "1c", 0.5, 0.5, 0.5], ["Ge", "2g", 0, 0.5, 0.8828], ["Bi", "1d", 0, 0, 0.5]], "relaxed_in": "r²SCAN", "starting_structure": "a calculated one from the Alexandria database"}, "values": {"sites": {"Ba": {"Vzz_1e21_V_per_m2": 2.85, "asymmetry": 0.43, "isotope": "137Ba", "quadrupole_coupling_size_MHz": 16.3, "highest_NQR_line_MHz": 8.38}, "Au1": {"Vzz_1e21_V_per_m2": -1.17, "asymmetry": 0.0, "isotope": "197Au", "quadrupole_coupling_size_MHz": 15.5, "highest_NQR_line_MHz": 7.73}, "Au2": {"Vzz_1e21_V_per_m2": -1.68, "asymmetry": 0.0, "isotope": "197Au", "quadrupole_coupling_size_MHz": 22.3, "highest_NQR_line_MHz": 11.1}, "Au3": {"Vzz_1e21_V_per_m2": -9.87, "asymmetry": 0.16, "isotope": "197Au", "quadrupole_coupling_size_MHz": 131, "highest_NQR_line_MHz": 65.5}, "Ge1": {"Vzz_1e21_V_per_m2": -8.92, "asymmetry": 0.0, "isotope": "73Ge", "quadrupole_coupling_size_MHz": 42.3, "highest_NQR_line_MHz": 7.05}, "Ge2": {"Vzz_1e21_V_per_m2": -0.73, "asymmetry": 0.94, "isotope": "73Ge", "quadrupole_coupling_size_MHz": 3.48, "highest_NQR_line_MHz": 0.536}, "Bi": {"Vzz_1e21_V_per_m2": -35.0, "asymmetry": 0.0, "Vzz_axis": "along c", "isotope": "209Bi", "quadrupole_coupling_size_MHz": 358, "highest_NQR_line_MHz": 59.6}}}, "ground_state": {"method": "r²SCAN", "program": "dft", "energy_above_hull_meV_per_atom": 56, "magnetic_order": "none"}, "notes_on_the_results": {"notes": ["The gradients are for atoms at rest. Vzz is the tensor's principal value of largest size. A coupling is the size of eQVzz/h, for the isotope's tabulated quadrupole moment Q (Stone, IAEA, INDC(NDS)-0833, 2021, and for Bi arXiv:2503.19488). A site's number counts its element's sites in the structure's order.", "By Löwdin's projections in the DFT code, Bi's p orbital along the axis of Vzz holds 1.23 electrons, and the two across it 1.04 each on average. These counts move charge from anions to cations, so they compare only between sites with like neighbours, and to about 0.03 electron. In our tests an imbalance of under 0.2 electron followed the gradient poorly.", "The gradient at Au1, Au2 and Au3 is less sure than the known error says. Those of linear gold(I) were 11 to 38% too small, and those of square-planar gold(III) up to 1.9 mm/s off, most of all where the measured one is near zero.", "At Ba, Au1, Au2, Au3, Ge1 and Ge2, a coarser mesh of k-points may change the gradient by up to a quarter, or by 0.04 × 10²¹ V/m² where it is small.", "Where the asymmetry is near 1, Vzz's sign and axis say little."]}, "run_times": {"this_property": ["r²SCAN single point with electric field gradients (10 atoms, 1,620 k-points): 3.3 min on 4 vCPUs (Intel Xeon).", "r²SCAN single point with electric field gradients on a coarser k-mesh as a check (10 atoms, 768 k-points): 1.7 min on 4 vCPUs (Intel Xeon).", "r²SCAN single point (10 atoms, 384 k-points): 51 s on 4 vCPUs (AMD EPYC).", "Together these used 23 vCPU-minutes."]}}